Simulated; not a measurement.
{"material": "NiAl(110) on V-ended VB₂(0001) (aluminium diboride structure)", "family": "metal films on borides", "design": {"metal": "NiAl(110)", "substrate": "VB2(0001):V"}, "interface": "NiAl(110) on V-ended VB₂(0001) (aluminium diboride structure)", "metal_structure": "caesium chloride", "model": "A clean film on a clean face, at 0 K. It is strained to a common cell with at least six of its atoms to a layer, and never to a smaller one or a multiple of that, even where the two lattices match, so it usually meets the face at many different sites. The work of adhesion is the work to part them, or twice the metal's surface energy if that is less. The contact angle follows from it by the Young–Dupré equation.", "method": "r²SCAN+rVV10 with PAW at 450 eV, in the DFT code. The learned potential PET-MAD searched for the face's reconstruction and the film's placing, and DFT relaxed the lowest that it found, with the ceramic's lower half held and the film's outer layers rigid. There is no dipole correction. Each material's crystal and surface energy, and an insulator's band edges, were calculated once beforehand, and aren't among this design's timed runs.", "check_against_measurements": {"summary": "The work of adhesion was compared with published wetting, mostly read at second hand (Samsonov 1973, Passerone 2006 and 2007, and others). Nearly all is of liquid drops, whose works were divided by 0.78, the median ratio of the liquids' measured tensions to the calculated surface energies. On 18 pairs, changes were 1.21 J/m² off, against 1.36 for predicting none. All 18 were calculated to wet fully, though 13 were measured at over 90°, perhaps on oxidised faces. Each value is then twice the metal's surface energy, whatever the substrate. With one disputed pair, Cu on TiB₂, the method is no better than predicting no change. The height is unchecked. Those pairs are all on TiB₂, ZrB₂ and HfB₂, so the other borides are unchecked, as are films of Sb, Bi and compounds.", "properties": {"work of adhesion": {"bar": "missed, with an error in a change of 1.21 J/m² where at most 0.45 was allowed, and 55% of signs right where 80% were needed", "least_change_taken_as_resolved": "1.3 J/m²"}}}, "warnings": ["The film is perfectly ordered, and none of its elements is let gather at a face. Its contact angle is only formal."], "work_of_adhesion_J_per_m2": 4.0, "work_to_part_J_per_m2": 4.42, "work_to_part_before_sides_relax_J_per_m2": 4.88, "work_to_part_by_PET_MAD_J_per_m2": 4.12, "given_back_as_sides_relax_J_per_m2": {"film": 0.37, "ceramic": 0.09}, "contact_angle_degrees": 0, "metal_surface_energy_J_per_m2": 2.0, "ceramic_surface_energy_mean_of_both_faces_J_per_m2": 3.79, "first_layer_above_highest_ceramic_atom_angstrom": 2.11, "first_layer_to_nearest_ceramic_atom": {"Al–B": {"least_angstrom": 3.55, "mean_angstrom": 3.66, "film_atoms": 7, "film_atoms_near_the_least": 6, "near_means_within_angstrom": 0.35}, "Al–V": {"least_angstrom": 2.45, "mean_angstrom": 2.55, "film_atoms": 7, "film_atoms_near_the_least": 7, "near_means_within_angstrom": 0.35}, "Ni–B": {"least_angstrom": 3.47, "mean_angstrom": 3.58, "film_atoms": 7, "film_atoms_near_the_least": 7, "near_means_within_angstrom": 0.35}, "Ni–V": {"least_angstrom": 2.34, "mean_angstrom": 2.45, "film_atoms": 7, "film_atoms_near_the_least": 7, "near_means_within_angstrom": 0.35}}, "in_the_top_angstrom_of_a_cell_of_the_bare_face": "1 V", "area_angstrom2": 84.8, "film_principal_strains": [0.0577, -0.0081], "angle_as_laid_between_film_shortest_in_plane_bond_and_face_shortest_repeat_degrees": 17.5, "k_mesh": [5, 2, 1], "crystals": ["NiAl is indexed in Pm-3m, with a = 2.857 Å, as DFT relaxed it. It started from the Crystallography Open Database's entry 9008802, which PET-MAD relaxed first."], "structure_relaxed_by_PET_MAD": {"cell_angstrom": [[0.0, 5.167, 0.0], [-16.409, -2.584, 0.0], [0.0, 0.0, 26.632]], "elements": ["B", "B", "B", "B", "B", "B", "B", "B", "B", "B", "B", "B", "B", "B", "B", "B", "B", "B", "B", "B", "B", "B", "V", "V", "V", "V", "V", "V", "V", "V", "V", "V", "V", "B", "B", "B", "B", "B", "B", "B", "B", "B", "B", "B", "B", "B", "B", "B", "B", "B", "B", "B", "B", "B", "B", "V", "V", "V", "V", "V", "V", "V", "V", "V", "V", "V", "B", "B", "B", "B", "B", "B", "B", "B", "B", "B", "B", "B", "B", "B", "B", "B", "B", "B", "B", "B", "B", "B", "V", "V", "V", "V", "V", "V", "V", "V", "V", "V", "V", "Al", "Al", "Al", "Al", "Al", "Al", "Al", "Ni", "Ni", "Ni", "Ni", "Ni", "Ni", "Ni", "Al", "Al", "Al", "Al", "Al", "Al", "Al", "Ni", "Ni", "Ni", "Ni", "Ni", "Ni", "Ni", "Al", "Al", "Al", "Al", "Al", "Al", "Al", "Ni", "Ni", "Ni", "Ni", "Ni", "Ni", "Ni", "Al", "Al", "Al", "Al", "Al", "Al", "Al", "Ni", "Ni", "Ni", "Ni", "Ni", "Ni", "Ni"], "positions_angstrom": [[-14.917, 1.723, 5.5], [-11.934, 1.723, 5.5], [-13.425, -0.861, 5.5], [-8.95, 1.723, 5.5], [-10.442, -0.861, 5.5], [-5.967, 1.723, 5.5], [-7.458, -0.861, 5.5], [-2.983, 1.723, 5.5], [-4.475, 4.307, 5.5], [0.0, 1.723, 5.5], [-1.492, 4.307, 5.5], [-13.425, 0.862, 5.5], [-10.442, 0.862, 5.5], [-11.934, -1.722, 5.5], [-7.458, 0.862, 5.5], [-8.95, 3.446, 5.5], [-4.475, 0.862, 5.5], [-5.967, 3.446, 5.5], [-1.492, 0.862, 5.5], [-2.983, 3.446, 5.5], [-14.917, -1.722, 5.5], [-16.409, 0.862, 5.5], [-14.917, 0.0, 7.028], [-11.934, 0.0, 7.028], [-13.426, 2.584, 7.028], [-8.95, 0.0, 7.028], [-10.442, 2.584, 7.028], [-5.967, 0.0, 7.028], [-7.459, 2.584, 7.028], [-2.984, 0.0, 7.028], [-4.475, 2.584, 7.028], [-0.0, 0.0, 7.028], [-1.492, 2.584, 7.028], [-14.917, 1.722, 8.507], [-11.934, 1.722, 8.507], [-13.425, -0.861, 8.507], [-8.95, 1.722, 8.507], [-10.442, -0.861, 8.507], [-5.967, 1.722, 8.507], [-7.458, -0.861, 8.507], [-2.983, 1.722, 8.507], [-4.475, 4.306, 8.507], [0.0, 1.722, 8.507], [-1.492, 4.306, 8.507], [-13.425, 0.861, 8.507], [-10.442, 0.861, 8.507], [-11.934, -1.722, 8.507], [-7.459, 0.861, 8.507], [-8.95, 3.445, 8.507], [-4.475, 0.861, 8.507], [-5.967, 3.445, 8.507], [-1.492, 0.861, 8.507], [-2.983, 3.445, 8.507], [-14.917, -1.722, 8.507], [-0.0, 3.445, 8.507], [-14.916, -0.0, 10.006], [-11.933, 0.008, 10.006], [-13.426, 2.586, 10.006], [-8.95, 0.0, 10.0], [-10.443, 2.589, 10.0], [-5.966, 0.0, 10.002], [-7.458, 2.581, 9.994], [-2.982, 0.001, 10.001], [-4.475, 2.586, 9.995], [0.001, -0.007, 10.007], [-1.49, 2.58, 10.001], [-14.918, 1.709, 11.583], [-11.937, 1.751, 11.569], [-13.419, -0.845, 11.53], [-8.952, 1.718, 11.543], [-10.438, -0.854, 11.524], [-5.967, 1.717, 11.524], [-7.464, -0.865, 11.56], [-2.99, 1.728, 11.53], [-4.469, 4.318, 11.532], [0.001, 1.708, 11.565], [-1.489, 4.292, 11.532], [-13.424, 0.879, 11.584], [-10.444, 0.88, 11.529], [-11.934, -1.704, 11.565], [-7.465, 0.851, 11.532], [-8.944, 3.443, 11.528], [-4.471, 0.866, 11.568], [-5.968, 3.448, 11.516], [-1.496, 0.858, 11.527], [-2.982, 3.453, 11.545], [-14.922, -1.734, 11.53], [0.004, 3.421, 11.569], [-14.878, -0.08, 12.975], [-11.881, 0.044, 12.926], [-13.463, 2.668, 12.976], [-9.008, -0.016, 12.952], [-10.403, 2.629, 12.947], [-5.972, -0.013, 12.941], [-7.428, 2.539, 12.893], [-2.924, 0.025, 12.956], [-4.506, 2.635, 12.894], [-0.047, 5.129, 12.928], [-1.527, 2.545, 12.948], [-17.767, 1.41, 15.092], [-15.225, 3.112, 15.125], [-19.98, 4.238, 15.084], [-24.742, 0.98, 15.077], [-22.359, 2.618, 15.432], [-26.963, -1.395, 15.089], [-29.507, 2.083, 15.128], [-17.54, 3.903, 15.091], [-15.45, 0.661, 15.122], [-20.276, 1.576, 14.984], [-24.452, 3.636, 14.976], [-22.369, 0.038, 15.07], [-27.191, 1.285, 15.09], [-29.275, -0.63, 15.121], [-18.858, 2.79, 17.107], [-16.491, 4.716, 17.118], [-21.195, 0.902, 17.15], [-25.873, 2.407, 17.11], [-23.537, -0.86, 17.147], [-28.24, 0.482, 17.12], [-30.569, -1.276, 17.123], [-16.504, 2.148, 17.115], [-30.569, 1.308, 17.194], [-18.85, 0.207, 17.064], [-23.587, 1.652, 17.205], [-21.14, 3.559, 17.208], [-25.881, -0.176, 17.059], [-28.226, 3.053, 17.117], [-17.677, 1.124, 19.112], [-15.333, 2.969, 19.112], [-20.021, 4.446, 19.112], [-24.709, 0.755, 19.112], [-22.365, 2.6, 19.112], [-27.053, -1.091, 19.112], [-29.397, 2.231, 19.112], [-17.677, 3.708, 19.112], [-15.333, 0.386, 19.112], [-20.021, 1.862, 19.112], [-24.709, 3.338, 19.112], [-22.365, 0.017, 19.112], [-27.053, 1.493, 19.112], [-29.397, -0.352, 19.112], [-18.849, 2.785, 21.132], [-16.505, 4.63, 21.132], [-21.193, 0.939, 21.132], [-25.881, 2.416, 21.132], [-23.537, -0.906, 21.132], [-28.225, 0.57, 21.132], [-30.57, -1.275, 21.132], [-16.505, 2.047, 21.132], [-30.57, 1.308, 21.132], [-18.849, 0.201, 21.132], [-23.537, 1.678, 21.132], [-21.193, 3.523, 21.132], [-25.881, -0.168, 21.132], [-28.225, 3.154, 21.132]]}, "structure_relaxed_by_DFT": {"cell_angstrom": [[0.0, 5.167, 0.0], [-16.409, -2.584, 0.0], [0.0, 0.0, 26.632]], "elements": ["B", "B", "B", "B", "B", "B", "B", "B", "B", "B", "B", "B", "B", "B", "B", "B", "B", "B", "B", "B", "B", "B", "V", "V", "V", "V", "V", "V", "V", "V", "V", "V", "V", "B", "B", "B", "B", "B", "B", "B", "B", "B", "B", "B", "B", "B", "B", "B", "B", "B", "B", "B", "B", "B", "B", "V", "V", "V", "V", "V", "V", "V", "V", "V", "V", "V", "B", "B", "B", "B", "B", "B", "B", "B", "B", "B", "B", "B", "B", "B", "B", "B", "B", "B", "B", "B", "B", "B", "V", "V", "V", "V", "V", "V", "V", "V", "V", "V", "V", "Al", "Al", "Al", "Al", "Al", "Al", "Al", "Ni", "Ni", "Ni", "Ni", "Ni", "Ni", "Ni", "Al", "Al", "Al", "Al", "Al", "Al", "Al", "Ni", "Ni", "Ni", "Ni", "Ni", "Ni", "Ni", "Al", "Al", "Al", "Al", "Al", "Al", "Al", "Ni", "Ni", "Ni", "Ni", "Ni", "Ni", "Ni", "Al", "Al", "Al", "Al", "Al", "Al", "Al", "Ni", "Ni", "Ni", "Ni", "Ni", "Ni", "Ni"], "positions_angstrom": [[-14.917, 1.723, 5.5], [-11.934, 1.723, 5.5], [-13.425, -0.861, 5.5], [-8.95, 1.723, 5.5], [-10.442, -0.861, 5.5], [-5.967, 1.723, 5.5], [-7.458, -0.861, 5.5], [-2.983, 1.723, 5.5], [-4.475, 4.307, 5.5], [0.0, 1.723, 5.5], [-1.492, 4.307, 5.5], [-13.425, 0.862, 5.5], [-10.442, 0.862, 5.5], [-11.934, -1.722, 5.5], [-7.458, 0.862, 5.5], [-8.95, 3.446, 5.5], [-4.475, 0.862, 5.5], [-5.967, 3.446, 5.5], [-1.492, 0.862, 5.5], [-2.983, 3.446, 5.5], [-14.917, -1.722, 5.5], [-16.409, 0.862, 5.5], [-14.917, 0.0, 7.028], [-11.934, 0.0, 7.028], [-13.426, 2.584, 7.028], [-8.95, 0.0, 7.028], [-10.442, 2.584, 7.028], [-5.967, 0.0, 7.028], [-7.459, 2.584, 7.028], [-2.984, 0.0, 7.028], [-4.475, 2.584, 7.028], [-0.0, 0.0, 7.028], [-1.492, 2.584, 7.028], [-14.917, 1.722, 8.507], [-11.934, 1.722, 8.507], [-13.425, -0.861, 8.507], [-8.95, 1.722, 8.507], [-10.442, -0.861, 8.507], [-5.967, 1.722, 8.507], [-7.458, -0.861, 8.507], [-2.983, 1.722, 8.507], [-4.475, 4.306, 8.507], [0.0, 1.722, 8.507], [-1.492, 4.306, 8.507], [-13.425, 0.861, 8.507], [-10.442, 0.861, 8.507], [-11.934, -1.722, 8.507], [-7.459, 0.861, 8.507], [-8.95, 3.445, 8.507], [-4.475, 0.861, 8.507], [-5.967, 3.445, 8.507], [-1.492, 0.861, 8.507], [-2.983, 3.445, 8.507], [-14.917, -1.722, 8.507], [0.0, 3.445, 8.507], [-14.914, -0.003, 10.017], [-11.934, 0.008, 10.012], [-13.428, 2.587, 10.017], [-8.951, -0.002, 10.007], [-10.446, 2.584, 10.009], [-5.967, -0.0, 10.01], [-7.459, 2.583, 10.0], [-2.983, 0.002, 10.008], [-4.474, 2.583, 10.0], [0.0, -0.008, 10.013], [-1.488, 2.584, 10.01], [-14.918, 1.711, 11.581], [-11.937, 1.744, 11.564], [-13.42, -0.849, 11.537], [-8.95, 1.718, 11.536], [-10.44, -0.856, 11.518], [-5.968, 1.716, 11.518], [-7.465, -0.865, 11.548], [-2.99, 1.722, 11.526], [-4.468, 4.314, 11.535], [0.002, 1.709, 11.561], [-1.492, 4.292, 11.526], [-13.424, 0.872, 11.582], [-10.442, 0.876, 11.525], [-11.936, -1.709, 11.561], [-7.466, 0.851, 11.535], [-8.944, 3.445, 11.525], [-4.47, 0.862, 11.554], [-5.966, 3.446, 11.512], [-1.494, 0.856, 11.52], [-2.984, 3.449, 11.536], [-14.922, -1.735, 11.536], [0.002, 3.423, 11.565], [-14.894, -0.065, 12.963], [-11.876, 0.036, 12.91], [-13.451, 2.647, 12.963], [-9.002, -0.015, 12.943], [-10.405, 2.629, 12.932], [-5.97, -0.011, 12.923], [-7.432, 2.55, 12.879], [-2.93, 0.016, 12.945], [-4.501, 2.619, 12.879], [-0.054, 5.134, 12.911], [-1.53, 2.541, 12.933], [-17.777, 1.393, 15.065], [-15.218, 3.091, 15.098], [-19.979, 4.208, 15.05], [-24.749, 0.99, 15.051], [-22.36, 2.613, 15.37], [-26.957, -1.381, 15.064], [-29.516, 2.103, 15.1], [-17.53, 3.888, 15.045], [-15.465, 0.625, 15.124], [-20.265, 1.536, 14.947], [-24.47, 3.654, 14.948], [-22.37, 0.027, 15.035], [-27.202, 1.295, 15.042], [-29.259, -0.594, 15.124], [-18.866, 2.778, 17.054], [-16.501, 4.701, 17.077], [-21.195, 0.902, 17.103], [-25.865, 2.417, 17.055], [-23.538, -0.863, 17.101], [-28.231, 0.499, 17.079], [-30.569, -1.275, 17.08], [-16.505, 2.14, 17.081], [-30.571, 1.309, 17.143], [-18.858, 0.182, 17.024], [-23.568, 1.652, 17.167], [-21.16, 3.556, 17.17], [-25.876, -0.156, 17.021], [-28.225, 3.058, 17.083], [-17.677, 1.124, 19.054], [-15.333, 2.97, 19.054], [-20.021, 4.446, 19.054], [-24.709, 0.755, 19.054], [-22.365, 2.601, 19.054], [-27.054, -1.09, 19.054], [-29.398, 2.232, 19.054], [-17.677, 3.708, 19.054], [-15.333, 0.386, 19.054], [-20.021, 1.863, 19.054], [-24.709, 3.339, 19.054], [-22.365, 0.017, 19.054], [-27.054, 1.494, 19.054], [-29.398, -0.352, 19.054], [-18.849, 2.786, 21.074], [-16.505, 4.631, 21.074], [-21.193, 0.94, 21.074], [-25.882, 2.416, 21.074], [-23.537, -0.906, 21.074], [-28.226, 0.571, 21.074], [-30.57, -1.275, 21.074], [-16.505, 2.047, 21.074], [-30.57, 1.309, 21.074], [-18.849, 0.202, 21.074], [-23.537, 1.678, 21.074], [-21.193, 3.524, 21.074], [-25.881, -0.167, 21.074], [-28.226, 3.155, 21.074]]}, "work_of_adhesion_is_capped": "The calculated work to part is larger than the metal's own work of cohesion, so the work of adhesion is the latter. The work to part is the interface's, and a margin of under about 0.1 J/m² doesn't settle which would break first.", "run_times": ["search of a film's placings with PET-MAD (155 atoms): 92 s on 16 vCPUs (AMD EPYC).", "r²SCAN+rVV10 relaxation of a slab, 5 runs (56 to 155 atoms): 32 to 354 s each on 16 vCPUs (AMD EPYC, Intel Xeon)."]}